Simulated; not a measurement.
{"formula": "MnCoP2", "space_group": "P2_1/m", "property": "plasma frequency and Fermi velocity", "method": {"name": "r²SCAN", "program": "The DFT code and BoltzTraP2 26.3.1", "known_error": "In our tests on 28 metals, its plasma frequencies missed the measured ones by 13% in the median and were mostly too high, most of all in the magnets Fe and FeSn, at 1.7 and 2.6 times the measured."}, "notes": ["BoltzTraP2 interpolated the bands from 790 irreducible k-points. The sums over the Fermi surface are at 300 K, without spin–orbit coupling. The plasma frequency is Drude's, unscreened. All electrons are taken to have one mean free path λ, which isn't calculated. Correlations that make electrons heavier are left out.", "These are the figures of the magnetic order that is given, and can change much with that order.", "The remaining notes are on the crystal's structure and ground state.", "r²SCAN puts the magnetic metals Cr, Fe and Co too low in energy beside many of their compounds, so one that has been made can seem unstable, most of all where that element is among its competing phases.", "r²SCAN can give a metal moments that are too large, or that the real one lacks, and can choose the wrong order."], "values": {"plasma_frequency_eV": 2.54, "rms_fermi_velocity_1e5_m_per_s": 2.53, "resistivity_times_mean_free_path_1e-16_ohm_m2": 21.0, "lowest_plasma_frequency_eV": 1.75, "highest_plasma_frequency_eV": 3.44, "resistivity_times_mean_free_path_along_best_axis_1e-16_ohm_m2": 12.1, "resistivity_times_mean_free_path_along_worst_axis_1e-16_ohm_m2": 41.3}, "structure": {"cell": {"a": 5.098, "b": 3.202, "c": 5.708, "beta": 90.42}, "sites": [["Mn", "2e", 0.0011, 0.25, 0.197], ["Co", "2e", 0.5006, 0.25, 0.2951], ["P", "2e", 0.1933, 0.25, 0.5714], ["P", "2e", 0.6894, 0.25, 0.9227]], "relaxed_in": "r²SCAN", "starting_structure": "a calculated one from the Open Quantum Materials Database"}, "ground_state": {"method": "r²SCAN", "program": "dft", "energy_above_hull_meV_per_atom": 52, "magnetic_order": "antiferromagnetic"}, "notes_on_the_results": {"notes": ["The plasma frequency is 3.44 eV along b, 2.10 along [10−1] and 1.75 at 7° from [101], with a root mean square of 2.54. On their own k-mesh, these sums have 0.45 states per eV and atom at the Fermi level.", "The resistivity times λ is 12.1 × 10⁻¹⁶ Ω m² along b, 28.2 at 3° from [10−1] and 41.3 at 4° from [101], with a harmonic mean of 21.0."]}, "run_times": {"this_property": ["r²SCAN single point with band energies, 6 runs (16 atoms, 500 k-points, spin-polarised): from 28 s (bands at 117 k-points) to 54 s (bands at 308 k-points) on 16 vCPUs (AMD EPYC), summing to 4.5 min.", "BoltzTraP2, band interpolation and Boltzmann transport, 3 runs (16 atoms, 10 bands): from 3 s (117 irreducible k-points) to 6 s (790 irreducible k-points) on 4 vCPUs (AMD EPYC), summing to 12 s.", "Together these used 72 vCPU-minutes."]}}